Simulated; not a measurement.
{"formula": "Sc2ZrAs", "space_group": "Cmcm", "property": "altermagnetism and spin splitting", "method": {"name": "r²SCAN", "program": "dft", "known_error": "Its classing of a given order agreed with a second analysis for all 137 antiferromagnets in our tests, so it is as sure as the calculated order and structure."}, "caution": "The crystal's structure or ground state is in some doubt; see the notes after the results.", "values": {"is_altermagnet": false, "largest_spin_moment_within_a_sphere_μB": 0.28}, "structure": {"cell": {"a": 4.073, "b": 19.906, "c": 4.144}, "sites": [["Sc", "4c", 0, 0.0636, 0.25], ["Sc", "4c", 0, 0.695, 0.25], ["Zr", "4c", 0, 0.4377, 0.25], ["As", "4c", 0, 0.8322, 0.25]], "relaxed_in": "r²SCAN", "starting_structure": "a calculated one from the Alexandria database"}, "ground_state": {"method": "r²SCAN", "program": "dft", "energy_above_hull_meV_per_atom": 102, "magnetic_order": "antiferromagnetic", "kind_of_order_is_decided_in_this_method": false}, "notes_on_the_results": {"notes": ["In the calculated order, spins are parallel out to 2.91 Å, and opposed in all of the Sc1–Zr pairs at 3.23 Å and in all of the Zr–Zr pairs at 3.23 Å. An element's sites are numbered as they come in the structure. The real crystal's pattern can be another.", "It isn't an altermagnet, since an inversion takes one spin's atoms to the other's, which makes the two spins' bands the same at every k-point. None of the orders that were searched is one.", "The remaining notes are on the crystal's structure and ground state.", "The magnetic order is undecided, since the lowest states are too close to rank with confidence. DFT often gives a metal weak moments that the real one lacks, so this one's may not be real."]}}